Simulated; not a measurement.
{"formula": "In(TeO3)F", "space_group": "P2_1/c", "property": "spin–orbit splittings at the band edges", "method": {"name": "r²SCAN with spin–orbit coupling", "program": "dft", "known_error": "In our tests on 11 semiconductors with no atom heavier than tellurium, r²SCAN's split-off energies were typically 5% under the measured ones (in Carrier and Wei, arXiv:cond-mat/0403409), while its gaps are usually too narrow, and its spin splittings have had only one test against measurement (Sakano et al., arXiv:1205.3005)."}, "notes": ["The bands, and so the gap, were made self-consistent with spin–orbit coupling, with no atom moved.", "The crystal has an inversion, which with time reversal keeps every level twofold, so no band's spins are split.", "Coordinates of k are in the reciprocal axes of the conventional cell.", "The remaining notes are on the crystal's structure and ground state.", "The gap in r²SCAN+rVV10 is typically 20 to 30% too narrow, by our tests."], "values": {"r²SCAN_gap_without_the_coupling_eV": 4.01, "r²SCAN_gap_with_the_coupling_eV": 3.98, "valence_top_at": "Γ", "conduction_bottom_at": "near k = (0.5, 0.17, 0)", "valence_spin_splitting_meV": 0, "valence_spin_splitting_coefficient_α_eV_Å": 0, "conduction_spin_splitting_meV": 0, "conduction_spin_splitting_coefficient_α_eV_Å": 0}, "structure": {"cell": {"a": 8.135, "b": 5.359, "c": 7.87, "beta": 88.37}, "sites": [["In", "4e", 0.1379, 0.2276, 0.3238], ["Te", "4e", 0.2974, 0.706, 0.1359], ["O", "4e", 0.0988, 0.5994, 0.668], ["O", "4e", 0.161, 0.0766, 0.5695], ["O", "4e", 0.2707, 0.5656, 0.3576], ["F", "4e", 0.3777, 0.051, 0.2781]], "relaxed_in": "r²SCAN+rVV10", "starting_structure": "a measured one from the Crystallography Open Database"}, "ground_state": {"method": "r²SCAN+rVV10", "program": "dft", "energy_above_hull_meV_per_atom": 0, "magnetic_order": "none"}, "notes_on_the_results": {"notes": ["Without the coupling, the valence edge at Γ has three levels within 228 meV. With it, the second pair of levels there lies 163 meV lower than the first, and the third 233 meV lower. The closest fit to one threefold level has a split-off energy of 44 meV. That doesn't count as a value, since unrelated levels can fit so small an energy by chance.", "Without the coupling, the conduction edge isn't a threefold level that lies clear of the other bands, so it gets no split-off energy."]}, "run_times": {"this_property": ["r²SCAN single point (24 atoms, 24 k-points): 13 s on 4 vCPUs (AMD EPYC).", "r²SCAN single point (24 atoms, 120 k-points): 9 s on 16 vCPUs (AMD EPYC).", "r²SCAN single point with band energies, 2 runs (24 atoms, 24 k-points): 7 s (bands at 32 k-points) and 13 s (bands at 89 k-points) on 16 vCPUs (AMD EPYC).", "r²SCAN+SOC single point with band energies (24 atoms, 24 k-points, with a search for the band edges over many further k-points): 22 s on 16 vCPUs (AMD EPYC).", "Together these used 14 vCPU-minutes."]}}